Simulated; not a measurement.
{"formula": "SrMg2MoN4", "space_group": "Pmn2_1", "property": "effective masses", "method": {"name": "r²SCAN without spin–orbit coupling or phonons, as the bare bands' conductivity masses, averaged over each edge's carriers at 300 K", "program": "The DFT code and BoltzTraP2 26.3.1", "known_error": "In our tests against HSE06 with spin–orbit coupling, r²SCAN's mean masses were 8% off for the electrons of 12 semiconductors and 13% off for the holes of nine, which were mostly too light."}, "notes": ["A carrier's mass is the harmonic mean over directions.", "The distance to the next band is the least at one k-point, among the states within 0.1 eV of the edge.", "Coordinates of k are in the reciprocal axes of the conventional cell.", "The remaining notes are on the crystal's structure and ground state.", "The gap in r²SCAN is typically 20 to 30% too narrow, by our tests."], "caution": "Some of these results are doubtful; see the notes after them.", "values": {"electron_mass_mₑ": 2.4, "electron_masses_by_direction_mₑ": {"along c": 1.6, "along a": 1.9, "along b": 11}, "electron_density_of_states_mass_mₑ": 6.4, "effective_density_of_conduction_states_at_300_K_per_cm3": 4e+20, "conduction_bottom_at": "near k = (0.5, 0.23, 0.5)", "distance_to_the_next_conduction_band_eV": 0.0, "hole_mass_mₑ": 2.3, "hole_masses_by_direction_mₑ": {"along a": 1.4, "along c": 3.1, "along b": 3.7}, "hole_density_of_states_mass_mₑ": 4.8, "effective_density_of_valence_states_at_300_K_per_cm3": 2.7e+20, "valence_top_at": "near k = (0, 0.5, 0.31)", "distance_to_the_next_valence_band_eV": 0.0}, "structure": {"cell": {"a": 7.458, "b": 5.736, "c": 5.467}, "sites": [["Sr", "2a", 0, 0.1821, 0], ["Mg", "4b", 0.2467, 0.3286, 0.4843], ["Mo", "2a", 0, 0.8035, 0.4766], ["N", "2a", 0, 0.1313, 0.5218], ["N", "2a", 0, 0.7565, 0.1394], ["N", "4b", 0.2009, 0.6647, 0.6103]], "relaxed_in": "r²SCAN", "starting_structure": "a calculated one from the Alexandria database"}, "ground_state": {"method": "r²SCAN", "program": "dft", "energy_above_hull_meV_per_atom": 25, "magnetic_order": "none"}, "notes_on_the_results": {"notes": ["Two bands meet at the conduction bottom.", "HSE06 puts the valence top at zone-boundary point k = (0, 0.5, 0), so the holes' masses may differ from these."]}, "run_times": {"this_property": ["r²SCAN single point with band energies, 3 runs (16 atoms, 36 k-points): from 14 s (bands at 2 k-points) to 25 s (bands at 54 k-points) on 4 vCPUs (AMD EPYC), summing to 55 s.", "r²SCAN single point with band energies, 4 runs (16 atoms, 36 k-points): from 18 s (bands at 249 k-points) to 26 s (bands at 320 k-points) on 16 vCPUs (AMD EPYC), summing to 89 s.", "BoltzTraP2, band interpolation and Boltzmann transport (16 atoms, 8 bands, 566 irreducible k-points): 18 s on 4 vCPUs (AMD EPYC).", "Together these used 29 vCPU-minutes."]}}